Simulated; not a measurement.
{"formula": "Cu4CoGe2S7", "space_group": "C2", "property": "altermagnetism and spin splitting", "method": {"name": "r²SCAN", "program": "dft", "known_error": "Its classing of a given order agreed with a second analysis for all 137 antiferromagnets in our tests, so it is as sure as the calculated order and structure."}, "notes": ["The remaining notes are on the crystal's structure and ground state.", "r²SCAN can choose the wrong magnetic order, or give one to a crystal that really has none."], "caution": "The crystal's structure or ground state is in some doubt; see the notes after the results.", "structure": {"cell": {"a": 11.731, "b": 5.283, "c": 8.289, "beta": 98.02}, "sites": [["Cu", "4c", 0.1423, 0, 0.4335], ["Cu", "4c", 0.2124, 0.5056, 0.1425], ["Co", "2a", 0, 0.0104, 0], ["Ge", "4c", 0.0743, 0.5206, 0.7192], ["S", "2b", 0, 0.2644, 0.5], ["S", "4c", 0.0713, 0.7604, 0.2147], ["S", "4c", 0.1432, 0.2577, 0.9251], ["S", "4c", 0.2166, 0.7507, 0.6452]], "relaxed_in": "r²SCAN", "starting_structure": "a calculated one from the Open Quantum Materials Database"}, "values": {"is_altermagnet": false, "largest_spin_moment_within_a_sphere_μB": 2.23}, "ground_state": {"method": "r²SCAN", "program": "dft", "energy_above_hull_meV_per_atom": 1, "magnetic_order": "antiferromagnetic"}, "notes_on_the_results": {"notes": ["In the calculated order, spins are parallel out to 5.28 Å, and opposed in all of the Co–Co pairs at 6.43 Å and in all at 8.29 Å. The real crystal's pattern can be another.", "It isn't an altermagnet, since a translation takes one spin's atoms to the other's, which makes the two spins' bands the same at every k-point. None of the orders that were searched is one.", "The remaining notes are on the crystal's structure and ground state.", "Without a U, the gap in r²SCAN of a compound with moments on an open d shell can be several times too narrow."]}}